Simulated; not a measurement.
{"formula": "CsAgIrCl6", "space_group": "P312", "property": "magnetocrystalline anisotropy and orbital moments", "method": {"name": "r²SCAN with spin–orbit coupling, by second variation with a local stand-in for r²SCAN's exchange–correlation kernel in the spins' response", "program": "dft", "known_error": "On 20 ferromagnetic metals in our tests, given their measured structures and orders, it had the measured easy direction for 15 and the anisotropy constant within a factor of two for 10, but another order can reverse its sign."}, "notes": ["These values belong to the calculated collinear order, which may well not be the real one, and another order would have others.", "The finest k-mesh has 1,440 points, with 157 empty bands and a smearing of 0.1 eV.", "The remaining notes are on the crystal's structure and ground state.", "Without a U, r²SCAN+rVV10 can turn an insulating oxide or halide with moments into a metal.", "The magnetic orders were compared without spin–orbit coupling, which is strong on Ir, and can change which is lowest.", "r²SCAN+rVV10 can give a metal moments that are too large, or that the real one lacks, and can choose the wrong order."], "caution": "The crystal's structure or ground state is in some doubt; see the notes after the results.", "structure": {"cell": {"a": 6.554, "c": 7.565}, "sites": [["Cs", "1a", 0, 0, 0], ["Ag", "1d", "1/3", "2/3", 0.5], ["Ir", "1f", "2/3", "1/3", 0.5], ["Cl", "6l", 0.3801, 0.0385, 0.6773]], "relaxed_in": "r²SCAN+rVV10", "starting_structure": "a calculated one from the Alexandria database"}, "values": {"anisotropy_constant_MJ_per_m3": null}, "ground_state": {"method": "r²SCAN+rVV10", "program": "dft", "energy_above_hull_meV_per_atom": 78, "magnetic_order": "ferromagnetic", "kind_of_order_is_decided_in_this_method": false}, "notes_on_the_results": {"notes": ["None of the figures below is given as a value, since it is an oxide or a halide that comes out as a metal, which is often false and then spoils the anisotropy.", "Spin–orbit coupling is added to the collinear state by second variation. In r²SCAN the spin moments within atomic spheres are Ag 0.18, Ir 0.34, Cl 0.05 μB. The magnetic atoms are taken to be those of Ag and Ir.", "The spins come out lying in the plane at right angles to c. Along c they cost 3.84 meV per magnetic atom more, so K = −4.37 MJ/m³, to within about 2.08 from the k-points and their smearing.", "Orbital moments within atomic spheres, in second variation, with the spins along c and then along [1 −1 0], and positive where parallel to the atom's spin: Ag −0.004 and −0.008; Ir 0.141 and 0.238; Cl 0.009 and 0.011 μB.", "The remaining notes are on the crystal's structure and ground state.", "The magnetic order is undecided, since the lowest states are too close to rank with confidence.", "The Ag and Ir ions lie on a symmetry axis and, by a rough count from the net moment, may have their d level partly filled. Uniform strains that split it led to no clearly lower state, but no run started from a Jahn–Teller distortion that alternates from ion to ion. So r²SCAN+rVV10 could have missed a gap that needs such a distortion, or an order of the orbitals or charges."]}, "run_times": {"this_property": ["r²SCAN single point with force-theorem magnetic anisotropy, 2 runs (9 atoms, 180 k-points, spin-polarised): 56 s and 5.5 min (1,440-point k-mesh for the non-self-consistent bands) on 16 vCPUs (Intel Xeon).", "pymatgen, Ewald sums of magnetic dipoles: 1 s on 4 vCPUs (AMD EPYC).", "Together these used 1.7 vCPU-hours."]}}